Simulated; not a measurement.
{"formula": "Sb2Se3", "space_group": "R-3m", "property": "spin–orbit splittings at the band edges", "method": {"name": "r²SCAN with spin–orbit coupling", "program": "dft", "known_error": "In our tests on 11 semiconductors with no atom heavier than tellurium, r²SCAN's split-off energies were typically 5% under the measured ones (in Carrier and Wei, arXiv:cond-mat/0403409), while its gaps are usually too narrow, and its spin splittings have had only one test against measurement (Sakano et al., arXiv:1205.3005)."}, "notes": ["The bands, and so the gap, were made self-consistent with spin–orbit coupling, with no atom moved.", "The crystal has an inversion, which with time reversal keeps every level twofold, so no band's spins are split.", "The ground state's gap with the coupling is from another run, whose band edges were sought in another way.", "The remaining notes are on the crystal's structure and ground state.", "With spin–orbit coupling a gap in r²SCAN+rVV10 is usually too narrow, so it needn't be nearer the real one than the gap without."], "caution": "Some of these results are doubtful; see the notes after them.", "values": {"r²SCAN_gap_without_the_coupling_eV": 0.17, "r²SCAN_gap_with_the_coupling_eV": 0.05, "valence_top_at": "Γ", "conduction_bottom_at": "Γ", "valence_spin_splitting_meV": 0, "valence_spin_splitting_coefficient_α_eV_Å": 0, "conduction_spin_splitting_meV": 0, "conduction_spin_splitting_coefficient_α_eV_Å": 0}, "measured": ["Measured on Sb2Se3 (Pnma): band gap 1.2 eV (300 K).", "Measured on Sb2Se3 (phase not stated): band gap 1.2 eV (direct, approximate)."], "structure": {"cell": {"a": 4.03, "c": 28.992}, "sites": [["Sb", "6c", 0, 0, 0.3981], ["Se", "3a", 0, 0, 0], ["Se", "6c", 0, 0, 0.2153]], "relaxed_in": "r²SCAN+rVV10", "starting_structure": "a calculated one from the Open Quantum Materials Database"}, "ground_state": {"method": "r²SCAN+rVV10", "program": "dft", "energy_above_hull_meV_per_atom": 17, "magnetic_order": "none"}, "notes_on_the_results": {"notes": ["In so narrow a gap the coupling may have inverted the bands, which this calculation doesn't check.", "Without the coupling, the conduction edge at Γ has three levels within 816 meV. With it, the second pair of levels there lies 794 meV higher than the first, and the third 1.15 eV higher. The closest fit to one threefold level has a split-off energy of 627 meV. That doesn't count as a value, since levels so far apart may be unrelated, and fit by chance.", "Without the coupling, the valence edge isn't a threefold level that lies clear of the other bands, so it gets no split-off energy.", "The remaining notes are on the crystal's structure and ground state.", "The crystal lies 17 meV per atom above another structure of this formula, a measured one (COD 1537807) in space group Pnma, whose strongest bonds, judged by their lengths, form chains.", "In r²SCAN+rVV10, a gap as narrow as this crystal's is often half the real one, or less."]}, "run_times": {"this_property": ["r²SCAN single point, 2 runs (5 atoms): 5 s (100 k-points) and 6 s (392 k-points) on 4 vCPUs (AMD EPYC).", "r²SCAN single point with band energies, 3 runs (5 atoms, 200 k-points): from 5 s (bands at 3 k-points) to 8 s (bands at 104 k-points) on 4 vCPUs (AMD EPYC), summing to 18 s.", "r²SCAN+SOC single point with band energies (5 atoms, 121 k-points, with a search for the band edges over many further k-points): 7 s on 16 vCPUs (AMD EPYC).", "Together these used 3.8 vCPU-minutes."]}}